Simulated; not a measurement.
{"formula": "La6Rh2IrTe3", "space_group": "C2/m", "property": "Mössbauer parameters", "of": {"nucleus": "193Ir"}, "method": {"name": "r²SCAN+rVV10", "program": "dft", "known_error": "These runs use's own PAW data, which differ from the ground state's."}, "notes": ["Spin–orbit coupling is left out, which can move the gradients at and beside Ir and Te. In our tests it moved some heavy elements' by next to nothing, and Bi's in Bi₂Se₃ by over half."], "values": {"sites": {"Ir": {"isomer_shift_mm_per_s": 3.75, "quadrupole_splitting_mm_per_s": -1.76, "Vzz_1e21_V_per_m2": -11.4, "asymmetry": 0.08, "Vzz_axis": "at 57° to its shortest bond (to La)"}}}, "structure": {"cell": {"a": 7.391, "b": 12.813, "c": 7.961, "beta": 108.04}, "sites": [["La", "4i", 0.2616, 0, 0.7897], ["La", "8j", 0.2358, 0.1658, 0.2096], ["Rh", "4g", 0, 0.3335, 0], ["Ir", "2a", 0, 0, 0], ["Te", "2d", 0, 0.5, 0.5], ["Te", "4h", 0, 0.1673, 0.5]], "relaxed_in": "r²SCAN+rVV10", "starting_structure": "a calculated one from the Alexandria database"}, "ground_state": {"method": "r²SCAN+rVV10", "program": "dft", "energy_above_hull_meV_per_atom": 56, "magnetic_order": "none"}, "notes_on_the_results": {"notes": ["The parameters are for atoms at rest. Velocities are for the γ ray of 73 keV. The splitting has the sign of eQVzz, for the ground level's tabulated quadrupole moment Q of +751 mb (Stone, IAEA, INDC(NDS)-0833, 2021).", "At Ir, a coarser mesh of k-points changes the quadrupole splitting by 0.12 mm/s.", "By Löwdin's projections in the DFT code, Ir's d orbitals hold 8.21 electrons, and dxy + dx²−y² − (dxz + dyz)/2 − dz² is −0.02, with z along the axis of Vzz. These counts move charge from anions to cations, so they compare only between sites with like neighbours, and to about 0.03 electron. A positive imbalance makes Vzz more positive, but uneven p orbitals, which aren't counted, often outweigh it.", "The isomer shift is against Ir metal, from the density at the nucleus by a straight line that is fitted to the measured shifts of 7 sites. So few sites make the known error itself unsure, and five of them are complex ions, which we calculated in salts of our own choice."]}, "run_times": {"this_property": ["r²SCAN+rVV10 single point with electric field gradients (12 atoms, 525 k-points): 7.3 min on 4 vCPUs (Intel Xeon).", "r²SCAN+rVV10 single point with electric field gradients on a coarser k-mesh as a check (12 atoms, 294 k-points): 2.5 min on 4 vCPUs (Intel Xeon).", "r²SCAN+rVV10 single point (12 atoms, 294 k-points): 46 s on 16 vCPUs (AMD EPYC).", "Together these used 51 vCPU-minutes."]}}